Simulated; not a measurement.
{"material": "ZrO2, as a (101) film at -2% biaxial strain", "wanted": "its permittivity, stiffness and piezoelectric constants", "series": ["ZrO2, in a cell of 32 formula units, as a film at -2% strain: the film's plane changes", "Fluorite oxides, in a cell of 32 formula units, as a (101) film at -2% strain: the host changes", "ZrO2, in a cell of 32 formula units, as a (101) film: the strain changes"], "method": "Plane-wave PAW DFT in our DFT code, at 0 K, in a neutral periodic cell of 32 formula units, Zr32O64, with a smooth cutoff centred at 570 eV (510 in HSE06). Structures were searched with the learned potential PET-MAD, and relaxed on the forces of r²SCAN+rVV10. The film is a bulk cell with no surfaces, whose plane is held at this strain from the same composition's stress-free polar phase (positive is tensile). It can stretch and shear out of that plane. The other phases are clamped to that plane, each in the lowest of the orientations that fit it best. One that wasn't found may last in an orientation that fits less well. Values in r²SCAN, PBEsol and LDA are each relaxed again in that functional, on its own lattice. Gaps are between the last filled and the first empty level on four k-points that include Γ, after a search for lower electronic states, and HSE06's are on the r²SCAN+rVV10 structures. Optical permittivities and Born charges are by perturbation theory, on k-points that our DFT code refines. The ions' harmonic response, the stiffness and the Berry phases are by finite differences on the k-point (¼, ¼, ¼).", "definitions": "Permittivities are relative and at fixed strain, stiffnesses are at fixed field, and piezoelectric constants are the proper ones. All are those of one domain, with no part from moving walls, hopping defects or a change of phase. Axes 1, 2 and 3 are x, y and z, which lie along or near each cell's a, b and c. In the polar phase a is the long axis, and c points along the polarisation as counted from the fluorite structure. The tetragonal phase has a cell like the fluorite's, and its fourfold axis is that of its largest shift, which is usually a. d33f is along the normal of the film, with the plane across it clamped. A mean is a third of the trace. Stiffnesses are the slopes of the stress in the strained state, and C13 is that of σ3. The effective polar frequency is that at which one vibration with all the Born charges' strength would give the ions' part of the permittivity. The shifts are means along axis 3, for a field or a strain along it, and linearity is tested only there. Coordinations are Hoppe's effective ones.", "known_errors": ["Mean errors of r²SCAN+rVV10 against measurements at room temperature, with marks that were set beforehand: monoclinic and polar fluorites' static permittivity, 17% on 4 values (mark 25%); bulk yttria-stabilised zirconia's static permittivity, 21% on 4 values (mark 20%) and 44% on 1 change with doping, which misses; doped tetragonal and cubic films' static permittivity, 41% on 6 values (mark 25%), which misses; yttria-stabilised zirconia's optical permittivity, 9% on 1 value (mark 10%).", "For HfO2 and its alloys alone, the sizes were off by these amounts: static permittivity −31 to +145% (8 values).", "For ZrO2 and its alloys alone, the sizes were off by these amounts: static permittivity −11 to +27% (6 values); optical permittivity +9% (1 value).", "Laboratories differ by up to about half on these permittivities. Stiffnesses, piezoelectric constants, strained films and uncompensated vacancies weren't checked against measurements.", "Against denser k-meshes, in one or two doped cells, the semilocal permittivities, stiffnesses and e33 moved by 0.2% at most, and the shears' e by under 2%, but the one k-point splits tetragonal HfO2's two equal principal values by up to 6%.", "In 16 polar cells VASP, along our DFT code's patterns of shifts, differed on average by 2.9% in the ions' part of ε33, 3.7% in e33 and 0.6% in C33.", "In 3 doped hafnias, the standard deviation between two or three quasi-random arrangements was 0 to 2% in the monoclinic phase's mean static permittivity, 1 to 5% in the polar one's, 18 to 39% in the tetragonal one's and 7 to 43% in e33.", "In 5 doped zirconias, the standard deviation between two or three quasi-random arrangements was 0 to 1% in the monoclinic phase's mean static permittivity, 1 to 10% in the polar one's, 2 to 7% in the tetragonal one's and 3 to 32% in e33."], "phases": {"polar orthorhombic (Pca2₁)": {"mean_static_permittivity": {"r²SCAN+rVV10": 23.8, "r²SCAN": 24.6, "PBEsol": 25.1, "LDA": 23.4}, "static_permittivity_normal_to_the_film": {"r²SCAN+rVV10": 24.8, "r²SCAN": 25.5, "PBEsol": 25.7, "LDA": 23.9}, "static_permittivity_11_22_33": {"r²SCAN+rVV10": [20.8, 24.2, 26.5], "r²SCAN": [21.3, 25.0, 27.4], "PBEsol": [22.0, 26.0, 27.2], "LDA": [20.7, 24.3, 25.3]}, "mean_optical_permittivity": {"r²SCAN+rVV10": 5.07, "r²SCAN": 5.04, "PBEsol": 5.53, "LDA": 5.51}, "e33_C_per_m2": {"r²SCAN+rVV10": -2.02, "r²SCAN": -1.81, "PBEsol": -1.91, "LDA": -2.18}, "e31_C_per_m2": {"r²SCAN+rVV10": -1.48, "r²SCAN": -1.74, "PBEsol": -1.41, "LDA": -1.1}, "e32_C_per_m2": {"r²SCAN+rVV10": -2.36, "r²SCAN": -2.35, "PBEsol": -2.23, "LDA": -2.16}, "e15_C_per_m2": {"r²SCAN+rVV10": -0.24, "r²SCAN": -0.29, "PBEsol": -0.24, "LDA": -0.17}, "e24_C_per_m2": {"r²SCAN+rVV10": 0.7, "r²SCAN": 0.71, "PBEsol": 0.74, "LDA": 0.73}, "d33f_pm_per_V": {"r²SCAN+rVV10": -6.07, "r²SCAN": -6.86, "PBEsol": -6.04, "LDA": -5.26}, "C11_C22_C33_GPa": {"r²SCAN+rVV10": [419, 374, 372], "r²SCAN": [398, 377, 381], "PBEsol": [405, 363, 362], "LDA": [440, 378, 367]}, "C23_C13_C12_GPa": {"r²SCAN+rVV10": [129, 127, 179], "r²SCAN": [130, 119, 167], "PBEsol": [129, 128, 176], "LDA": [134, 145, 198]}, "C44_C55_C66_GPa": {"r²SCAN+rVV10": [94, 99, 140], "r²SCAN": [92, 92, 135], "PBEsol": [87, 93, 133], "LDA": [93, 103, 143]}, "gap_eV": {"r²SCAN+rVV10": 4.4, "r²SCAN": 4.4, "PBEsol": 3.85, "LDA": 3.89, "HSE06": 5.51}, "lattice_constants_A": {"r²SCAN+rVV10": [5.269, 4.96, 5.076], "r²SCAN": [5.284, 4.97, 5.093], "PBEsol": [5.257, 4.95, 5.065], "LDA": [5.215, 4.916, 5.022]}, "what_explains_them_in_r²SCAN+rVV10": {"angles_deg": [90.0, 87.8, 90.0], "volume_per_cation_site_A3": 33.14, "density_g_per_cm3": 6.174, "by_element": {"Zr": {"coordination": 6.8, "bond_A": 2.133, "bader_charge_e": 2.69, "mean_born_charge_e": 5.37, "shift_against_O_pm_per_MV_per_cm": 0.86, "shift_against_O_pm_per_percent_of_strain": -1.36}, "O": {"coordination": 3.4, "bond_A": 2.131, "bader_charge_e": -1.34, "mean_born_charge_e": -2.69}}, "mean_stress_in_the_plane_GPa": -8.1, "anions'_mean_polar_shift_A": 0.306, "effective_polar_frequency_per_cm": 320, "ions'_part_of_the_permittivity_33": {"linear": 21.6, "between fields of ±1 MV/cm": 21.6}, "with_the_ions_clamped": {"e33_C_per_m2": 0.66, "C33_GPa": 434}, "ions'_part_of_e33_C_per_m2": {"linear": -2.68, "between strains of ±0.5%": -2.68}}}, "tetragonal (P4₂/nmc)": {"orientation": "It has its fourfold axis at about 45° to the film's normal.", "mean_static_permittivity": {"r²SCAN+rVV10": 38.2, "r²SCAN": 42.2, "PBEsol": 40.7, "LDA": 34.4}, "static_permittivity_normal_to_the_film": {"r²SCAN+rVV10": 38.2, "r²SCAN": 42.2, "PBEsol": 40.6, "LDA": 34.1}, "static_permittivity's_principal_values": {"r²SCAN+rVV10": [17.9, 43.6, 53.3], "r²SCAN": [17.7, 48.2, 60.7], "PBEsol": [19.3, 46.4, 56.6], "LDA": [19.9, 38.7, 44.5]}, "mean_optical_permittivity": {"r²SCAN+rVV10": 5.1, "r²SCAN": 5.07, "PBEsol": 5.58, "LDA": 5.6}, "gap_eV": {"r²SCAN+rVV10": 4.63, "r²SCAN": 4.65, "PBEsol": 4.03, "LDA": 3.97, "HSE06": 5.74}, "lattice_constants_A": {"r²SCAN+rVV10": [5.106, 4.96, 5.214], "r²SCAN": [5.119, 4.97, 5.243], "PBEsol": [5.093, 4.95, 5.191], "LDA": [5.052, 4.916, 5.121]}, "share_of_Hf_and_Zr_with_eight_bonds_of_those_that_vacancies_allow": {"r²SCAN+rVV10": 1.0, "r²SCAN": 1.0, "PBEsol": 1.0, "LDA": 1.0}, "what_explains_them_in_r²SCAN+rVV10": {"angles_deg": [90.0, 88.1, 90.0], "volume_per_cation_site_A3": 32.99, "density_g_per_cm3": 6.202, "by_element": {"Zr": {"coordination": 6.7, "bond_A": 2.143, "bader_charge_e": 2.69, "mean_born_charge_e": 5.45, "shift_against_O_pm_per_MV_per_cm": 0.49}, "O": {"coordination": 3.3, "bond_A": 2.143, "bader_charge_e": -1.35, "mean_born_charge_e": -2.73}}, "mean_stress_in_the_plane_GPa": -7.1, "anions'_mean_tetragonal_shift_along_a_b_c_A": [0.0, 0.0, 0.26], "effective_polar_frequency_per_cm": 243, "ions'_part_of_the_permittivity_33": {"linear": 13.4, "between fields of ±1 MV/cm": 13.4}}}, "monoclinic (P2₁/c)": {"orientation": "It has its long axis (when stress-free) at about 45° to the film's normal, its twofold axis in the film's plane and the normal within its acute angle.", "mean_static_permittivity": {"r²SCAN+rVV10": 27.9, "r²SCAN": 29.3, "PBEsol": 27.8, "LDA": 25.3}, "static_permittivity_normal_to_the_film": {"r²SCAN+rVV10": 24.5, "r²SCAN": 24.5, "PBEsol": 24.5, "LDA": 23.7}, "static_permittivity's_principal_values": {"r²SCAN+rVV10": [17.3, 24.6, 41.9], "r²SCAN": [17.5, 25.5, 44.8], "PBEsol": [18.3, 25.0, 40.2], "LDA": [17.8, 23.2, 35.0]}, "mean_optical_permittivity": {"r²SCAN+rVV10": 4.87, "r²SCAN": 4.84, "PBEsol": 5.3, "LDA": 5.3}, "gap_eV": {"r²SCAN+rVV10": 4.77, "r²SCAN": 4.78, "PBEsol": 4.21, "LDA": 4.17, "HSE06": 5.91}, "lattice_constants_A": {"r²SCAN+rVV10": [5.21, 4.96, 5.48], "r²SCAN": [5.222, 4.97, 5.504], "PBEsol": [5.204, 4.95, 5.471], "LDA": [5.167, 4.916, 5.408]}, "what_explains_them_in_r²SCAN+rVV10": {"angles_deg": [90.0, 84.3, 90.0], "volume_per_cation_site_A3": 35.22, "density_g_per_cm3": 5.81, "by_element": {"Zr": {"coordination": 6.2, "bond_A": 2.122, "bader_charge_e": 2.69, "mean_born_charge_e": 5.38, "shift_against_O_pm_per_MV_per_cm": 0.52}, "O": {"coordination": 3.2, "bond_A": 2.126, "bader_charge_e": -1.35, "mean_born_charge_e": -2.69}}, "mean_stress_in_the_plane_GPa": -1.0, "effective_polar_frequency_per_cm": 284, "ions'_part_of_the_permittivity_33": {"linear": 13.6, "between fields of ±1 MV/cm": 13.6}}}}, "changes": {"from": "ZrO2, as a (101) film at 0% biaxial strain", "the polar phase's static permittivity normal to the film": {"r²SCAN+rVV10": 0.7, "r²SCAN": 0.7, "PBEsol": 0.6, "LDA": 0.4, "methods_agree_on_the_sign": "yes"}, "the polar phase's e33, in C/m²": {"r²SCAN+rVV10": -0.36, "r²SCAN": -0.32, "PBEsol": -0.35, "LDA": -0.4, "methods_agree_on_the_sign": "yes"}, "the polar phase's d33 with its plane clamped, in pm/V": {"r²SCAN+rVV10": -1.93, "r²SCAN": -2.32, "PBEsol": -2.0, "LDA": -1.77, "methods_agree_on_the_sign": "yes"}, "the tetragonal phase's static permittivity normal to the film, with its fourfold axis at about 45° to the film's normal": {"r²SCAN+rVV10": -2.4, "r²SCAN": -4.2, "PBEsol": -2.4, "LDA": -0.7, "methods_agree_on_the_sign": "yes"}}, "r²SCAN+rVV10_structure_of_the_polar_phase": {"cell_A": [[10.537, 0.0, 0.188], [0.0, 9.919, 0.0], [0.206, 0.0, 10.151]], "fractional_positions": {"Zr": "0.9838 0.9913 0.9997; 0.9838 0.9913 0.4997; 0.0162 0.7602 0.7504; 0.0162 0.7602 0.2504; 0.9838 0.4913 0.9997; 0.9838 0.4913 0.4997; 0.0162 0.2602 0.7504; 0.0162 0.2602 0.2504; 0.7662 0.9898 0.7504; 0.7662 0.9898 0.2504; 0.7338 0.7586 0.9997; 0.7338 0.7586 0.4997; 0.7662 0.4898 0.7504; 0.7662 0.4898 0.2504; 0.7338 0.2586 0.9997; 0.7338 0.2586 0.4997; 0.4838 0.9914 0.9997; 0.4838 0.9913 0.4997; 0.5162 0.7602 0.7504; 0.5162 0.7602 0.2504; 0.4838 0.4913 0.9997; 0.4838 0.4913 0.4997; 0.5162 0.2602 0.7504; 0.5162 0.2602 0.2504; 0.2662 0.9898 0.7504; 0.2662 0.9898 0.2504; 0.2338 0.7586 0.9997; 0.2338 0.7586 0.4997; 0.2662 0.4898 0.7504; 0.2662 0.4898 0.2504; 0.2338 0.2586 0.9997; 0.2338 0.2586 0.4997", "O": "0.8683 0.8542 0.8751; 0.8829 0.8528 0.6249; 0.8683 0.8542 0.3751; 0.8829 0.8528 0.1249; 0.9350 0.5868 0.8145; 0.8137 0.5877 0.5652; 0.9350 0.5868 0.3145; 0.8137 0.5877 0.0652; 0.8683 0.3542 0.8751; 0.8829 0.3528 0.6249; 0.8683 0.3542 0.3751; 0.8829 0.3528 0.1249; 0.9350 0.0868 0.8145; 0.8137 0.0877 0.5652; 0.9350 0.0868 0.3145; 0.8137 0.0877 0.0652; 0.6184 0.8958 0.8751; 0.6329 0.8972 0.6249; 0.6184 0.8958 0.3751; 0.6329 0.8972 0.1249; 0.6850 0.6632 0.8144; 0.5636 0.6623 0.5652; 0.6850 0.6632 0.3144; 0.5636 0.6623 0.0652; 0.6184 0.3958 0.8751; 0.6329 0.3972 0.6249; 0.6184 0.3958 0.3751; 0.6329 0.3972 0.1249; 0.6850 0.1632 0.8144; 0.5636 0.1623 0.5652; 0.6850 0.1632 0.3144; 0.5636 0.1623 0.0652; 0.3683 0.8542 0.8751; 0.3829 0.8528 0.6249; 0.3683 0.8542 0.3751; 0.3829 0.8528 0.1249; 0.4350 0.5868 0.8145; 0.3137 0.5877 0.5652; 0.4350 0.5868 0.3145; 0.3137 0.5877 0.0652; 0.3683 0.3542 0.8751; 0.3829 0.3528 0.6249; 0.3683 0.3542 0.3751; 0.3829 0.3528 0.1249; 0.4350 0.0868 0.8145; 0.3137 0.0877 0.5652; 0.4350 0.0868 0.3145; 0.3137 0.0877 0.0652; 0.1184 0.8958 0.8751; 0.1329 0.8972 0.6249; 0.1184 0.8958 0.3751; 0.1329 0.8972 0.1249; 0.1850 0.6632 0.8144; 0.0636 0.6623 0.5652; 0.1850 0.6632 0.3144; 0.0636 0.6623 0.0652; 0.1184 0.3958 0.8751; 0.1329 0.3972 0.6249; 0.1184 0.3958 0.3751; 0.1329 0.3972 0.1249; 0.1850 0.1632 0.8144; 0.0636 0.1623 0.5652; 0.1850 0.1632 0.3144; 0.0636 0.1623 0.0652"}}, "notes_on_the_results": {"doubts": ["In every method the monoclinic cell lies 37 to 41% of the way from the pure phase to the tetragonal phase, so its permittivity can be far from an undistorted one's."]}, "run_times": ["one phase's search with PET-MAD, and its r²SCAN+rVV10 relaxations in our DFT code, 3 runs (96 atoms): 53 to 91 s each on 4 vCPUs (AMD EPYC).", "one phase's r²SCAN+rVV10 relaxations in our DFT code as a clamped film, with starts and steps from PET-MAD, 3 runs (96 atoms): 109 to 339 s each on 8 vCPUs (Intel Xeon).", "r²SCAN+rVV10 relaxations and responses to fields and strains, for 3 phases, in our DFT code (96 atoms): 2,784 s on 16 vCPUs (Intel Xeon).", "the phases relaxed again in r²SCAN, in our DFT code, with steps from PET-MAD (96 atoms): 150 s on 8 vCPUs (Intel Xeon).", "r²SCAN relaxations and responses to fields and strains, for 3 phases, in our DFT code (96 atoms): 1,246 s on 16 vCPUs (AMD EPYC).", "the phases relaxed again in PBEsol, in our DFT code, with steps from PET-MAD (96 atoms): 292 s on 8 vCPUs (Intel Xeon).", "PBEsol relaxations and responses to fields and strains, for 3 phases, in our DFT code (96 atoms): 1,219 s on 16 vCPUs (Intel Xeon).", "the phases relaxed again in LDA, in our DFT code, with steps from PET-MAD (96 atoms): 127 s on 8 vCPUs (Intel Xeon).", "LDA relaxations and responses to fields and strains, for 3 phases, in our DFT code (96 atoms): 842 s on 16 vCPUs (AMD EPYC).", "HSE06 single points in our DFT code, with a search for lower electronic states (96 atoms): 763 s on 16 vCPUs (Intel Xeon)."]}